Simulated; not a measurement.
{"formula": "YIn(PO4)2", "space_group": "I-4m2", "property": "infrared spectrum", "method": {"name": "r²SCAN, from the harmonic vibrations at Γ and the Born charges", "program": "dft", "known_error": "In our tests of r²SCAN on 200 measured infrared and Raman lines of 41 crystals, half of the frequencies were within 1.6% and nine in ten within 7%, soft ones worst, but no intensity was compared with a measurement."}, "notes": ["By symmetry, the optical modes are 4A1 + 2B1, seen in Raman spectra alone; 7B2 + 9E, seen in both Raman and infrared spectra; and 2A2, seen in neither.", "Only a few kinds of bond are examined in naming a mode's motion, so it may also stretch others.", "The lines are at their harmonic, transverse frequencies. Stability away from Γ wasn't calculated. Intensities are areas, averaged over directions and for a mole of the formula as it's written. A relative one has the largest as 100, and is null where symmetry forbids the line. Brackets give the direction of the field that is absorbed. Only the main shares of the kinetic energy are given.", "The remaining notes are on the crystal's structure and ground state.", "The gap in r²SCAN is typically 20 to 30% too narrow, by our tests."], "values": {"infrared_active_lines": 16, "strongest_line_cm-1": 974, "its_intensity_km_per_mol": 4143, "total_intensity_km_per_mol": 9433, "highest_polar_longitudinal_frequency_cm-1": 1186, "lines": [{"frequency_cm-1": 109, "symmetry": "A2", "relative_intensity": null, "raman_active": false, "kinetic_energy": "O 100%", "motion": "turns PO₄ groups"}, {"frequency_cm-1": 149, "symmetry": "E (⊥ c)", "relative_intensity": 2, "raman_active": true, "kinetic_energy": "In 49%, O 19%, Y 19%"}, {"frequency_cm-1": 158, "symmetry": "B2 (∥ c)", "relative_intensity": 1, "raman_active": true, "kinetic_energy": "In 55%, Y 31%"}, {"frequency_cm-1": 164, "symmetry": "E (⊥ c)", "relative_intensity": 4, "raman_active": true, "kinetic_energy": "O 81%", "motion": "turns PO₄ groups"}, {"frequency_cm-1": 210, "symmetry": "E (⊥ c)", "relative_intensity": 14, "raman_active": true, "kinetic_energy": "O 54%, Y 29%"}, {"frequency_cm-1": 231, "symmetry": "A2", "relative_intensity": null, "raman_active": false, "kinetic_energy": "O 100%", "motion": "turns PO₄ groups"}, {"frequency_cm-1": 278, "symmetry": "E (⊥ c)", "relative_intensity": 5, "raman_active": true, "kinetic_energy": "O 53%, Y 26%, P 19%", "motion": "shifts PO₄ groups"}, {"frequency_cm-1": 279, "symmetry": "B2 (∥ c)", "relative_intensity": 18, "raman_active": true, "kinetic_energy": "O 53%, Y 18%", "motion": "shifts PO₄ groups"}, {"frequency_cm-1": 312, "symmetry": "B1", "relative_intensity": null, "raman_active": true, "kinetic_energy": "O 100%", "motion": "bends PO₄ groups"}, {"frequency_cm-1": 342, "symmetry": "B2 (∥ c)", "relative_intensity": 9, "raman_active": true, "kinetic_energy": "O 54%, Y 27%, P 18%", "motion": "shifts PO₄ groups"}, {"frequency_cm-1": 343, "symmetry": "E (⊥ c)", "relative_intensity": 2, "raman_active": true, "kinetic_energy": "O 92%", "motion": "turns PO₄ groups"}, {"frequency_cm-1": 405, "symmetry": "B1", "relative_intensity": null, "raman_active": true, "kinetic_energy": "O 100%", "motion": "bends PO₄ groups"}, {"frequency_cm-1": 482, "symmetry": "A1", "relative_intensity": null, "raman_active": true, "kinetic_energy": "O 100%", "motion": "bends PO₄ groups"}, {"frequency_cm-1": 503, "symmetry": "E (⊥ c)", "relative_intensity": 7, "raman_active": true, "kinetic_energy": "O 72%, P 28%", "motion": "bends PO₄ groups"}, {"frequency_cm-1": 549, "symmetry": "A1", "relative_intensity": null, "raman_active": true, "kinetic_energy": "O 100%", "motion": "bends PO₄ groups"}, {"frequency_cm-1": 567, "symmetry": "E (⊥ c)", "relative_intensity": 0, "raman_active": true, "kinetic_energy": "O 78%, P 20%", "motion": "bends PO₄ groups"}, {"frequency_cm-1": 620, "symmetry": "B2 (∥ c)", "relative_intensity": 8, "raman_active": true, "kinetic_energy": "O 67%, P 32%", "motion": "bends PO₄ groups"}, {"frequency_cm-1": 663, "symmetry": "B2 (∥ c)", "relative_intensity": 2, "raman_active": true, "kinetic_energy": "O 68%, P 31%", "motion": "bends PO₄ groups"}, {"frequency_cm-1": 964, "symmetry": "A1", "relative_intensity": null, "raman_active": true, "kinetic_energy": "O 100%", "motion": "stretches P–O symmetrically"}, {"frequency_cm-1": 974, "symmetry": "E (⊥ c)", "relative_intensity": 100, "raman_active": true, "kinetic_energy": "O 59%, P 41%", "motion": "stretches P–O antisymmetrically"}, {"frequency_cm-1": 1007, "symmetry": "A1", "relative_intensity": null, "raman_active": true, "kinetic_energy": "O 100%", "motion": "stretches P–O symmetrically"}, {"frequency_cm-1": 1019, "symmetry": "E (⊥ c)", "relative_intensity": 0, "raman_active": true, "kinetic_energy": "O 60%, P 40%", "motion": "stretches P–O antisymmetrically"}, {"frequency_cm-1": 1031, "symmetry": "B2 (∥ c)", "relative_intensity": 23, "raman_active": true, "kinetic_energy": "O 57%, P 43%", "motion": "stretches P–O antisymmetrically"}, {"frequency_cm-1": 1074, "symmetry": "B2 (∥ c)", "relative_intensity": 32, "raman_active": true, "kinetic_energy": "O 59%, P 41%", "motion": "stretches P–O antisymmetrically"}]}, "structure": {"cell": {"a": 6.817, "c": 5.949}, "sites": [["Y", "2a", 0, 0, 0], ["In", "2c", 0, 0.5, 0.25], ["P", "2b", 0, 0, 0.5], ["P", "2d", 0, 0.5, 0.75], ["O", "8i", 0.1774, 0, 0.6614], ["O", "8i", 0.3258, 0, 0.085]], "relaxed_in": "r²SCAN", "starting_structure": "a calculated one, made by putting other elements into a structure from the Materials Project or the Crystallography Open Database and relaxing it with the learned potential PET-OMat"}, "ground_state": {"method": "r²SCAN", "program": "dft", "energy_above_hull_meV_per_atom": 28, "magnetic_order": "none"}, "notes_on_the_results": {"notes": ["The Born charges, as means over directions and each element's atoms, are 3.88 for Y, 3.78 for In, 3.68 for P and −1.88 for O. A line's dipole needn't follow from the mean Born charges, since their principal values run from −2.89 to −1.03 for O."]}, "run_times": {"this_property": ["r²SCAN DFPT Γ-point phonons, permittivity and Born charges with their ground state (12 atoms, 4×4×4 k-mesh, further k-points of its own for the field's response): 13 s on 16 vCPUs (AMD EPYC)."]}}